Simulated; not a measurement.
{"formula": "La3Ni8Al", "space_group": "R3m", "property": "plasma frequency and Fermi velocity", "method": {"name": "r²SCAN", "program": "The DFT code and BoltzTraP2 26.3.1", "known_error": "In our tests on 28 metals, its plasma frequencies missed the measured ones by 13% in the median and were mostly too high, most of all in the magnets Fe and FeSn, at 1.7 and 2.6 times the measured."}, "notes": ["BoltzTraP2 interpolated the bands from 826 irreducible k-points. The sums over the Fermi surface are at 300 K, without spin–orbit coupling. The plasma frequency is Drude's, unscreened. All electrons are taken to have one mean free path λ, which isn't calculated. Correlations that make electrons heavier are left out."], "structure": {"cell": {"a": 5.053, "c": 24.89}, "sites": [["La", "3a", 0, 0, 0], ["La", "3a", 0, 0, 0.1271], ["La", "3a", 0, 0, 0.5118], ["Ni", "3a", 0, 0, 0.3149], ["Ni", "3a", 0, 0, 0.8158], ["Ni", "9b", 0.167, 0.833, 0.903], ["Ni", "9b", 0.1695, 0.8305, 0.3955], ["Al", "3a", 0, 0, 0.6357]], "relaxed_in": "r²SCAN", "starting_structure": "a calculated one from the Alexandria database"}, "values": {"plasma_frequency_eV": 2.27, "rms_fermi_velocity_1e5_m_per_s": 2.3, "resistivity_times_mean_free_path_1e-16_ohm_m2": 23.4, "lowest_plasma_frequency_eV": 1.72, "highest_plasma_frequency_eV": 2.5, "resistivity_times_mean_free_path_along_best_axis_1e-16_ohm_m2": 19.6, "resistivity_times_mean_free_path_along_worst_axis_1e-16_ohm_m2": 38.4}, "ground_state": {"method": "r²SCAN", "program": "dft", "energy_above_hull_meV_per_atom": 79, "magnetic_order": "none"}, "notes_on_the_results": {"notes": ["The plasma frequency is 2.50 eV in the ab plane and 1.72 along c, with a root mean square of 2.27. On their own k-mesh, these sums have 0.57 states per eV and atom at the Fermi level.", "The resistivity times λ is 19.6 × 10⁻¹⁶ Ω m² in the ab plane and 38.4 along c, with a harmonic mean of 23.4."]}, "run_times": {"this_property": ["r²SCAN single point with band energies (12 atoms, 256 k-points, bands at 58 k-points): 44 s on 4 vCPUs (Intel Xeon).", "r²SCAN single point with band energies, 6 runs (12 atoms, 256 k-points): from 15 s (bands at 132 k-points) to 31 s (bands at 826 k-points) on 16 vCPUs (AMD EPYC), summing to 2.3 min.", "BoltzTraP2, band interpolation and Boltzmann transport, 4 runs (12 atoms, 8 bands): from 7 s (58 irreducible k-points) to 13 s (826 irreducible k-points) on 4 vCPUs (AMD EPYC), summing to 37 s.", "Together these used 43 vCPU-minutes."]}}